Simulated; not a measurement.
{"formula": "Cs2HfF6", "space_group": "P-3m1", "property": "the optical frequencies, with the atoms that move in each", "method": {"name": "lattice dynamics at Γ, starting from the crystal as relaxed in r²SCAN+D3", "program": "our DFT code", "run_in": "r²SCAN+D3", "as_run": ["Our DFT code calculated the vibrations at Γ by perturbation theory in r²SCAN+D3, for the relaxed crystal."], "in_general": "The harmonic frequencies at the zone centre of the primitive cell are calculated in the ground state's own method and magnetic order, for a metal or an insulator. They leave out the longitudinal shift, anharmonicity and the rest of the zone, so they can't show that a crystal is stable. Against 15 or more crystals' measurements, r²SCAN's and HSE06's highest frequency was typically 2 or 3% off, more if soft. Our DFT code gives the force constants, or VASP the forces on displaced atoms, from which our own scripts take them. The scripts impose the crystal's symmetry and the acoustic sum rule, and find the modes."}, "notes": ["Our DFT code calculated the vibrations at Γ by perturbation theory in r²SCAN+D3, for the relaxed crystal."], "structure": {"cell": {"a": 6.351, "c": 4.94}, "sites": [["Cs", "2d", "1/3", "2/3", 0.3013], ["Hf", "1a", 0, 0, 0], ["F", "6i", 0.1521, 0.8479, 0.7763]], "relaxed_in": "r²SCAN+D3", "starting_structure": "a measured one from the Crystallography Open Database"}, "values": {"lowest_optical_vibration_at_Γ_in_cm⁻¹": 60, "highest_vibration_at_Γ_without_the_longitudinal_shift_in_cm⁻¹": 584}, "notes_on_the_results": {"notes": ["Optical vibrations at Γ in cm⁻¹, each with the element that has the largest share of its kinetic energy: 60 (100% Cs), 70 (×2, 72% Cs), 71 (52% Cs), 78 (100% F), 82 (×2, 72% F), 84 (×2, 52% Cs), 139 (×2, 100% F), 158 (100% F), 161 (76% F), 199 (×2, 73% F), 235 (×2, 100% F), 246 (100% F), 466 (86% F), 472 (×2, 84% F), 480 (×2, 100% F), 584 (100% F). In a polar crystal these are the transverse frequencies.", "Each element's frequency in cm⁻¹, if one of its atoms moved in every primitive cell, all in step, with the other atoms held, as a root mean square over sites and directions: Cs 64, Hf 211 and F 307. The root mean square of all the frequencies at Γ, with the three acoustic ones as zero, is 262 cm⁻¹."]}, "run_times": {"this_calculation": ["Our DFT code, r²SCAN+D3 DFPT Γ-point phonons with their ground state (9 atoms, 80 k-points): 39 s on 16 vCPUs (AMD EPYC)."]}}